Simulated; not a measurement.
{"formula": "In2SbAs", "space_group": "R3m", "property": "band gap", "method": {"name": "HSE06, without phonons or spin–orbit coupling, but for the values that name the coupling", "program": "dft", "known_error": "In our tests HSE06 closed several narrow gaps, of up to 0.3 eV, and an optical one of 0.75 eV. A zero can also be false where the real crystal has a lower symmetry."}, "caution": "The crystal's structure or ground state is in some doubt; see the notes after the results.", "values": {"band_gap_eV": 0.0, "band_gap_with_spin_orbit_eV": 0.0}, "measured": ["Measured on InAs0.50Sb0.50 (alloy, zinc blende, F-43m): band gap 0.11 eV (film, 5 K, magneto-infrared transmission)."], "structure": {"cell": {"a": 4.457, "c": 21.871}, "sites": [["In", "3a", 0, 0, 0], ["In", "3a", 0, 0, 0.4904], ["Sb", "3a", 0, 0, 0.6194], ["As", "3a", 0, 0, 0.1205]], "relaxed_in": "r²SCAN+rVV10", "starting_structure": "a calculated one from the Materials Project"}, "ground_state": {"method": "r²SCAN+rVV10", "program": "dft", "energy_above_hull_meV_per_atom": 27, "band_gap_eV": 0.0, "band_gap_with_spin_orbit_eV": 0.0, "magnetic_order": "none"}, "notes_on_the_results": {"notes": ["The bands touch, cross or nearly do, so any gap is under 0.05 eV.", "The band edges aren't followed once the gap has closed, so how far the bands overlap or have crossed is unknown.", "When HSE06 is made self-consistent with spin–orbit coupling, any gap is still under 0.05 eV.", "The remaining notes are on the crystal's structure and ground state.", "Another structure of this formula, one from Alexandria in space group I-42d, lies 18 meV per atom below the crystal.", "The ground state's bands, in r²SCAN+rVV10, touch or overlap only slightly, and that functional can close a real gap."]}, "run_times": {"this_property": ["HSE06 single point with band energies (4 atoms, 108 k-points, bands at 2 k-points): 29 s on 16 vCPUs (AMD EPYC).", "HSE06+SOC single point with band energies (4 atoms, 108 k-points, bands at 2 k-points): 2.0 min on 16 vCPUs (AMD EPYC).", "Together these used 41 vCPU-minutes."]}}